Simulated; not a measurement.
{"formula": "V0.75Ir0.25O2", "space_group": "Pmma", "property": "random alloy", "of": {"alloy": "V1-xIrxO2", "x": 0.25}, "method": {"name": "r²SCAN+U (U = 1 eV on V) on a special quasirandom cell of 48 atoms, at 0 K and without the entropy of mixing", "program": "The DFT code, and icet 4.0 for the arrangement", "known_error": "We have no test on such alloys, and in our tests on eight alloys of two metals, the mixing energy missed the measured or fitted one by 17 meV per atom on average, and by 48 in Cu–Au."}, "notes": ["r²SCAN+U can choose the wrong magnetic order for an end member, or give one to a crystal that really has none.", "Spin–orbit coupling is left out, though it is strong on Ir, and can change or remove the moments, and with them the order and any gap.", "The cell holds only 4 Ir atoms, so it is a rough stand-in for a random alloy.", "The distances are means over each shared site's 6 nearest atoms in the structure that is given, and leave out any bond that the cell has formed since.", "Ir is spread evenly over 2 kinds of site, though real atoms may prefer one.", "The formation energy is relative to fcc Ir, V's fitted energy and O₂'s fitted energy."], "caution": "Some of these results are doubtful; see the notes after them.", "values": {"mixing_energy_meV_per_atom": 13.8, "interaction_parameter_eV_per_shared_site": 0.221, "formation_energy_eV_per_atom": -2.091, "net_spin_moment_μB_per_atom": 0.25, "mean_sizes_of_spin_moments_in_atomic_spheres_μB": {"Ir": 0.14, "V": 0.87, "O": 0.05}, "density_g_per_cm3": 6.5, "volume_Å3_per_atom": 10.07, "volume_above_vegards_law_percent": 0.3, "mean_lengths_of_the_given_structures_bonds_Å": {"V–O": 1.94, "Ir–O": 1.97}}, "structure": {"cell": {"a": 6.325, "b": 3.022, "c": 6.324}, "sites": [[{"V": 0.75, "Ir": 0.25}, "2e", 0.25, 0, 0.2449], [{"V": 0.75, "Ir": 0.25}, "2f", 0.25, 0.5, 0.7455], ["O", "2e", 0.25, 0, 0.5493], ["O", "2e", 0.25, 0, 0.9485], ["O", "4j", 0.0503, 0.5, 0.2499]], "relaxed_in": "r²SCAN+U", "starting_structure": "one between the relaxed VO2 and IrO2, both begun in the structure of VO2, which is a calculated one from the Materials Project"}, "ground_state": {"method": "r²SCAN+U", "program": "dft", "energy_above_hull_meV_per_atom": 14}, "notes_on_the_results": {"notes": ["The cell didn't keep the structure that is given, since the atoms of one kind of site moved 0.10 Å together, so its values are those of a distorted form.", "The cell has no gap in r²SCAN+U, so HSE06 wasn't run.", "The mixing energy takes the end members on the cell's own k-points, and would be 13.8 meV per atom with them on their usual meshes. In our tests on small cells of metals, the k-points left errors of up to 4 meV per atom in the mixing energy.", "The cell's spins were started in the ferromagnetic order that was found for VO2, with its ions' orbitals filled as in the end members. No other start was tried, so a lower state may exist, and a real alloy's spins may be disordered. The mixing energy is taken from each end member's own lowest state, which for IrO2 has no moments.", "Of its spins, 1 of the 1 on Ir ended against the net moment, and none had turned over.", "The cell comes out as a metal with its U, which suits insulators: a U favours moments, and an order of charges or orbitals that would open a gap can be missed.", "A U can give moments to a compound with one d electron that really has none, as it does the metal SrVO₃, and VO₂, whose ions really pair. An end member here has similarly small moments, so the alloy's values may share that doubt.", "The structure is the supercell's average, in VO2's symmetry, and the atoms lie up to 0.11 Å from its sites. A learned potential took the relaxation's first steps, and DFT finished it.", "Another structure of this formula, one built by analogy with a form of CoV₃O₈, in space group Cm, lies 66 meV per atom above the crystal."]}, "run_times": {"this_property": ["r²SCAN+U single point, 25 runs: from 2 s (6 atoms, 300 k-points, light settings) to 67 s (24 atoms, 100 k-points, spin-polarised, light settings) on 4 vCPUs, summing to 8.5 min.", "r²SCAN+U single point, 8 runs (spin-polarised): from 7 s (24 atoms, 80 k-points, light settings) to 69 s (24 atoms, 384 k-points) on 16 vCPUs (AMD EPYC), summing to 3.0 min.", "r²SCAN+U single point (48 atoms, 192 k-points, spin-polarised): 6.8 min on 32 vCPUs (AMD EPYC).", "r²SCAN+U search for the lowest filling of the orbitals, 2 runs (spin-polarised, light settings): 24 s (24 atoms, 18 k-points) and 33 s (6 atoms, 54 k-points) on 4 vCPUs (AMD EPYC).", "r²SCAN+U relaxation, 3 runs (6 atoms): from 16 s (648 k-points, 6 steps) to 26 s (300 k-points, spin-polarised, 7 steps) on 4 vCPUs (AMD EPYC), summing to 60 s.", "r²SCAN+U relaxation, 4 runs (spin-polarised): from 27 s (12 atoms, 160 k-points, 6 steps) to 19 min (48 atoms, 72 k-points, 7 steps) on 16 vCPUs (AMD EPYC), summing to 24 min.", "r²SCAN+U single point with band energies, 2 runs (12 atoms, 330 k-points, spin-polarised): 15 s (bands at 197 k-points) and 15 s (bands at 34 k-points) on 16 vCPUs (AMD EPYC).", "r²SCAN+U single point with band energies (12 atoms, 330 k-points, bands at 7 k-points, spin-polarised): 56 s on 4 vCPUs (AMD EPYC).", "The learned potential PET-MAD, first guess at the structure, which DFT may not use (24 atoms): 11 s on 4 vCPUs (Intel Xeon).", "r²SCAN single point, 4 runs: from 11 s (6 atoms, 1,440 k-points) to 84 s (24 atoms, 40 k-points, spin-polarised) on 4 vCPUs (AMD EPYC), summing to 3.1 min.", "r²SCAN single point, 12 runs: from 5 s (24 atoms, 162 k-points, light settings) to 96 s (48 atoms, 81 k-points, spin-polarised, light settings) on 16 vCPUs (AMD EPYC), summing to 5.7 min.", "r²SCAN relaxation, 7 runs (24 atoms): from 28 s (144 k-points, 4 steps) to 2.9 min (144 k-points, spin-polarised, 6 steps) on 16 vCPUs, summing to 8.9 min.", "r²SCAN single point with band energies (6 atoms, 1,440 k-points, bands at 526 k-points): 7 s on 16 vCPUs (AMD EPYC).", "The learned potential PET-OMat, relaxations of the shaken end members, with the choice of their supercell (48 atoms): 21 s on 4 vCPUs (Intel Xeon).", "icet and the learned potential PET-OMat, search for a special quasirandom structure, and its relaxation to start DFT from (48 atoms): 20 s on 4 vCPUs (Intel Xeon).", "r²SCAN+U relaxation, unconverged, 3 runs (48 atoms, 72 k-points, spin-polarised, 6 steps): 20 to 27 min each on 16 vCPUs (AMD EPYC), summing to 68 min.", "Together these used 34 vCPU-hours.", "Its runs, timed or not, include those on its pure end members."]}}